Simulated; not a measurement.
{"subject": "A step of wet etching: the Si–Si bond of Si(OH)₃–SiH₂OH, attacked in water by HF₂⁻, with 3 further water molecules", "context": "The cluster is a free molecule that stands for one site of silicon, with no lattice to hold it. The etchant is met in buffered and dilute HF. Clusters and etchants are crossed systematically, so this needn't be a workable etch, and one step's rate isn't a film's etch rate.", "cluster_smiles": "O[Si:1](O)(O)[SiH2:2]O", "etchant_smiles": "[F-:3].F", "numbered_atoms": "1 is the centre, 2 leaves it, and 3 or an atom like it attacks. Protons on N, O, S and halogens are free to move, so the names are of the starting forms.", "total_charge": -1, "method": {"search": "A learned potential (OrbMol-v2), with a correction for the solvent that we fitted to DFT, searched at random for the complexes, intermediates and saddles, with protons passing directly or by way of the other molecules. It kept only paths on which the named etchant breaks the named bond, though a water may bind the centre too, and which leave the cluster's other bonds whole. So an attack by another of the molecules, on another bond or on a capping group may be faster. Most of that search ran on a quicker network that we taught to copy the potential, which then refined the lowest. All structures are closed shells, so no path by way of radicals, or of the solid's own electrons and holes, was searched.", "structures_and_vibrations": "B3LYP-D4 in PySCF, in a C-PCM continuum of water with SMD's radii (but at least 2 Å for metals), then converged the lowest candidates, followed each saddle downhill to both its ends by relaxations in short steps, and gave the vibrations, by differences of its forces. Its basis is def2-SVP on H to F, and def2-TZVP on heavier atoms without the main groups' f functions, with diffuse functions on N, chalcogens and halogens. Every structure, vibration and energy here is from DFT or beyond. ", "energies": "Final energies are single points by PySCF, in the def2-TZVPD basis with density fitting, in SMD's continuum of water at 25 °C, with SMD18's radii for Br and I and at least 2 Å for each metal. Elements past Kr have def2's scalar-relativistic core potentials, and there is no other relativity, no spin–orbit coupling and no counterpoise correction. The second continuum is C-PCM, with 1.2 times the van der Waals radii (1.32 Å for H, and at least 2.4 Å for metals) and no surface tensions. The values in a vacuum are on the same structures. There most ions with two or more negative charges don't bind their last electrons, which only the basis holds in. CCSD(T) is a composite estimate of its basis limit in a vacuum, with ωB97M-V's solvation energy added: Hartree–Fock in quadruple zeta, MP2's correlation extrapolated from triple and quadruple zeta (both by PySCF), and Psi4's DLPNO-CCSD(T) less its local MP2 in triple zeta, with its normal cut-offs, but for a tight one on pairs and looser ones on triples. The bases are jun-cc-pV(n+d)Z for H, B to F and Al to Cl, cc-pwCVnZ for the d block, and aug-cc-pwCVnZ less its highest diffuse shell for the heavier p block, with core potentials from Cu on. The d block's outer cores and the heavier p block's d shells are correlated, and other cores are frozen. On 14 small reactions of ours, the local approximation was 0.014 eV (0.6% of their mean size) from canonical CCSD(T) on average, and at most 0.04 eV (3%), and bound every complex a little too weakly.", "charges_and_bond_orders": "Charges, Wiberg's bond orders (both in intrinsic atomic orbitals) and frontier levels are ωB97M-V's in SMD. Atoms are numbered by their lines in that point's own structure, and angles are in degrees.", "free_energies": "A free energy adds to each method's energy the zero-point and thermal terms of a rigid rotor and harmonic oscillator, with Grimme's free-rotor entropy for soft modes, at 1 mol/L. Each state is the lowest arrangement that was found for it, with no symmetry number or entropy of conformers, so values are for one bond. Changes of conformer and of hydrogen bonds, the moves of protons away from an intermediate's centre or within the reactants' and products' complexes, and a metal's uptake of water are all taken to be fast.", "barriers_and_rates": "The barrier is the largest rise in free energy along the path, from the separate reactants, their complex, or any intermediate that is reached before that rise's top. B3LYP-D4, with estimated thermal terms, judges which minima off the path are so reached. But where such a minimum seemed deep enough to raise the barrier, and its way in lay within about 30 kJ/mol of that top, ωB97M-V at 25 °C settles it for all methods. Every method's barrier is along the path that is lowest by ωB97M-V, which needn't be its own lowest. Rates are Eyring's, with no tunnelling or recrossing. The continuum is that of pure water at 25 °C at every temperature, which is a rough stand-in for a hot or concentrated bath, and its own entropy is counted in the energy. Bringing molecules together costs a gas's entropy here, so a barrier from the separate reactants probably grows too fast with temperature, by roughly 15 kJ/mol in 100 K, and these rates give no reliable activation energy."}, "known_errors": "These calculations missed their check against measurements, in every method. On 31 measured rates of molecules in water, ωB97M-V's barriers are 13 kJ/mol (17%) off on average, which is over a hundredfold in rate. It orders 49 of 53 clearly different pairs of molecules' rates rightly, but its differences are about as far off as the measured ones are large. Against 19 etch rates of Si, Ge and their compounds, each taken as one site's barrier, it's 27 kJ/mol (30%) off, and orders only 16 of 21 clear pairs rightly, so it doesn't predict selectivities. Its 22 activation energies are 30 kJ/mol (51%) too low on average. No molecule tested an oxidation, fluoride's attack on Si, or any bond of Si or Ge but Si–O, and nothing tested HfO₂, ZrO₂, a low-k film or any III–V compound but AlN. For Si–Si and Si–H bonds, ωB97M-V's barriers are 4 kJ/mol (5%) off on average against five etch rates of silicon, in baths with no oxidant. In our own tests, three new searches in place of the one, with an earlier and less thorough way of following them up, moved 102 barriers by 4 kJ/mol (6%) on average, 13 of them by over 10, and by at most 26. Converging and vibrating the structures again in a triple-zeta basis on every atom moved 21 smaller cases' barriers by 1.2 kJ/mol (1.4%) on average, and by at most 4. The forces leave out the grid's response. Adding it, on a finer grid, moved 34 structures' free energies by 0.3 kJ/mol on average (0.4% of a typical barrier), and by at most 3.", "separate_reactants": {"about": "The zero of every level is the cluster alone at 1 mol/L, and the etchant together with its waters at 1 mol/L, each in the continuum. The etchant's waters are arranged as in a further search, for forms with fewer hydrogen bonds, whose softer vibrations lower the free energy. ", "cluster": {"centre": "Si3", "centre's_charge": 1.54, "centre's_neighbours": [{"atoms": "Si3–Si2", "group": "SiH₂(O), which leaves", "length_ang": 2.342, "bond_order": 0.88, "charge": 0.78}, {"atoms": "Si3–O4", "group": "OH", "length_ang": 1.648, "bond_order": 0.74, "charge": -0.91, "hydrogen_bonds_accepted": 0, "angle_from_the_leaving_atom": 114}, {"atoms": "Si3–O5", "group": "OH", "length_ang": 1.648, "bond_order": 0.74, "charge": -0.91, "hydrogen_bonds_accepted": 0, "angle_from_the_leaving_atom": 113}, {"atoms": "Si3–O6", "group": "OH", "length_ang": 1.647, "bond_order": 0.77, "charge": -0.91, "hydrogen_bonds_accepted": 0, "angle_from_the_leaving_atom": 105}], "highest_filled_eV": -10.023, "lowest_empty_eV": 0.666}, "etchant_with_its_waters": {"molecules": "HF₂⁻ + 3 H₂O", "highest_filled_eV": -11.33, "imaginary_modes_counted_as_real_per_cm": ["52i"]}}, "mechanism": "associative: the centre takes a new group, and the bond breaks afterwards", "lowest_path_found": [{"point": "the reactants' complex", "molecules": "Si₂H₆O₄ + HF₂⁻ + 3 H₂O", "free_energy_at_25_C_kJ_per_mol": {"ωB97M-V": 12.2, "PBE0-D3(BJ)": 4.4, "r²SCAN-D4": -4.3, "LC-ωPBE-D3(BJ)": 18.1, "CCSD(T)": 18.7, "ωB97M-V in C-PCM": 6.6}, "energy_without_thermal_terms_by_ωB97M-V_kJ_per_mol": -71.5, "centre": "Si2", "centre's_charge": 1.5, "centre's_neighbours": [{"atoms": "Si2–Si5", "group": "SiH₂(O), which leaves", "length_ang": 2.356, "bond_order": 0.86, "charge": 0.77}, {"atoms": "Si2–O1", "group": "OH", "length_ang": 1.648, "bond_order": 0.76, "charge": -0.91, "hydrogen_bonds_accepted": 1, "angle_from_the_leaving_atom": 107}, {"atoms": "Si2–O3", "group": "OH", "length_ang": 1.64, "bond_order": 0.76, "charge": -0.94, "hydrogen_bonds_accepted": 0, "angle_from_the_leaving_atom": 114}, {"atoms": "Si2–O4", "group": "OH", "length_ang": 1.658, "bond_order": 0.72, "charge": -0.92, "hydrogen_bonds_accepted": 0, "angle_from_the_leaving_atom": 111}]}, {"point": "saddle 1", "what": "Between the two ends of its descents, Si2–F7 forms and H18 moves from F8 to O11.", "unstable_mode_per_cm": "116i", "that_mode_mostly_changes": ["Si2–F7"], "free_energy_at_25_C_kJ_per_mol": {"ωB97M-V": 43.6, "PBE0-D3(BJ)": 44.3, "r²SCAN-D4": 30.2, "LC-ωPBE-D3(BJ)": 51.8, "CCSD(T)": 59.3, "ωB97M-V in C-PCM": 42.0}, "energy_without_thermal_terms_by_ωB97M-V_kJ_per_mol": -43.6, "centre": "Si2", "centre's_charge": 1.5, "centre's_neighbours": [{"atoms": "Si2–Si5", "group": "SiH₂(O), which leaves", "length_ang": 2.33, "bond_order": 0.86, "charge": 0.74}, {"atoms": "Si2–O1", "group": "OH", "length_ang": 1.69, "bond_order": 0.66, "charge": -0.95, "hydrogen_bonds_accepted": 0, "angle_from_the_leaving_atom": 105}, {"atoms": "Si2–O3", "group": "OH", "length_ang": 1.684, "bond_order": 0.67, "charge": -0.89, "hydrogen_bonds_accepted": 1, "angle_from_the_leaving_atom": 116}, {"atoms": "Si2–O4", "group": "OH", "length_ang": 1.663, "bond_order": 0.73, "charge": -0.92, "hydrogen_bonds_accepted": 0, "angle_from_the_leaving_atom": 120}, {"atoms": "Si2–F7", "group": "F", "length_ang": 2.206, "bond_order": 0.2, "charge": -0.7, "hydrogen_bonds_accepted": 1, "angle_from_the_leaving_atom": 73}], "other_changing_bonds": [{"atoms": "F8–H18", "length_ang": 1.139, "bond_order": 0.41}, {"atoms": "O11–H18", "length_ang": 1.214, "bond_order": 0.42}]}, {"point": "intermediate 1", "what": "an adduct", "molecules": "Si₂H₆O₄F⁻ + HF + 3 H₂O", "free_energy_at_25_C_kJ_per_mol": {"ωB97M-V": 37.4, "PBE0-D3(BJ)": 34.5, "r²SCAN-D4": 25.9, "LC-ωPBE-D3(BJ)": 44.8, "CCSD(T)": 45.7, "ωB97M-V in C-PCM": 27.8}, "energy_without_thermal_terms_by_ωB97M-V_kJ_per_mol": -54.5, "centre": "Si2", "centre's_charge": 1.53, "centre's_neighbours": [{"atoms": "Si2–Si5", "group": "SiH₂(O), which leaves", "length_ang": 2.361, "bond_order": 0.84, "charge": 0.71}, {"atoms": "Si2–O1", "group": "OH", "length_ang": 1.706, "bond_order": 0.64, "charge": -0.88, "hydrogen_bonds_accepted": 1, "angle_from_the_leaving_atom": 120}, {"atoms": "Si2–O3", "group": "OH", "length_ang": 1.691, "bond_order": 0.69, "charge": -0.93, "hydrogen_bonds_accepted": 0, "angle_from_the_leaving_atom": 124}, {"atoms": "Si2–O4", "group": "OH", "length_ang": 1.759, "bond_order": 0.56, "charge": -0.91, "hydrogen_bonds_accepted": 1, "angle_from_the_leaving_atom": 91}, {"atoms": "Si2–F7", "group": "F", "length_ang": 1.788, "bond_order": 0.43, "charge": -0.68, "hydrogen_bonds_accepted": 0, "angle_from_the_leaving_atom": 88}]}, {"point": "saddle 2", "what": "Between the two ends of its descents, Si2–Si5 breaks.", "unstable_mode_per_cm": "136i", "that_mode_mostly_changes": ["Si2–Si5"], "free_energy_at_25_C_kJ_per_mol": {"ωB97M-V": 70.7, "PBE0-D3(BJ)": 72.1, "r²SCAN-D4": 64.4, "LC-ωPBE-D3(BJ)": 95.6, "CCSD(T)": 83.0, "ωB97M-V in C-PCM": 60.8}, "energy_without_thermal_terms_by_ωB97M-V_kJ_per_mol": -18.9, "centre": "Si2", "centre's_charge": 1.88, "centre's_neighbours": [{"atoms": "Si2–Si5", "group": "SiH₂(O), which leaves", "length_ang": 3.091, "bond_order": 0.27, "charge": 0.22}, {"atoms": "Si2–O1", "group": "OH", "length_ang": 1.657, "bond_order": 0.71, "charge": -0.89, "hydrogen_bonds_accepted": 1, "angle_from_the_leaving_atom": 84}, {"atoms": "Si2–O3", "group": "OH", "length_ang": 1.644, "bond_order": 0.74, "charge": -0.9, "hydrogen_bonds_accepted": 1, "angle_from_the_leaving_atom": 78}, {"atoms": "Si2–O4", "group": "OH", "length_ang": 1.645, "bond_order": 0.75, "charge": -0.91, "hydrogen_bonds_accepted": 0, "angle_from_the_leaving_atom": 86}, {"atoms": "Si2–F7", "group": "F", "length_ang": 1.635, "bond_order": 0.57, "charge": -0.62, "hydrogen_bonds_accepted": 0, "angle_from_the_leaving_atom": 175}]}, {"point": "intermediate 2", "what": "an intermediate with the bond broken and a new group on the centre", "molecules": "SiH₃O₃F + SiH₄O + F⁻ + 3 H₂O", "free_energy_at_25_C_kJ_per_mol": {"ωB97M-V": 41.4, "PBE0-D3(BJ)": 43.6, "r²SCAN-D4": 31.9, "LC-ωPBE-D3(BJ)": 68.4, "CCSD(T)": 55.0, "ωB97M-V in C-PCM": 33.0}, "energy_without_thermal_terms_by_ωB97M-V_kJ_per_mol": -47.2, "centre": "Si2", "centre's_charge": 1.98, "centre's_neighbours": [{"atoms": "Si2–Si5", "group": "SiH₂(O), which leaves", "length_ang": 4.042, "bond_order": 0, "charge": 0.18}, {"atoms": "Si2–O1", "group": "OH", "length_ang": 1.633, "bond_order": 0.74, "charge": -0.92, "hydrogen_bonds_accepted": 1, "angle_from_the_leaving_atom": 87}, {"atoms": "Si2–O3", "group": "OH", "length_ang": 1.618, "bond_order": 0.8, "charge": -0.95, "hydrogen_bonds_accepted": 0, "angle_from_the_leaving_atom": 86}, {"atoms": "Si2–O4", "group": "OH", "length_ang": 1.623, "bond_order": 0.78, "charge": -0.94, "hydrogen_bonds_accepted": 0, "angle_from_the_leaving_atom": 51}, {"atoms": "Si2–F7", "group": "F", "length_ang": 1.612, "bond_order": 0.61, "charge": -0.59, "hydrogen_bonds_accepted": 0, "angle_from_the_leaving_atom": 155}]}, {"point": "saddle 3", "what": "Between the two ends of its descents, H14 moves from O4 to Si5 and H18 moves from O6 to F8.", "unstable_mode_per_cm": "1048i", "that_mode_mostly_changes": ["O4–H14", "Si5–H14"], "free_energy_at_25_C_kJ_per_mol": {"ωB97M-V": 50.3, "PBE0-D3(BJ)": 46.0, "r²SCAN-D4": 27.3, "LC-ωPBE-D3(BJ)": 71.6, "CCSD(T)": 64.5, "ωB97M-V in C-PCM": 42.7}, "energy_without_thermal_terms_by_ωB97M-V_kJ_per_mol": -29.1, "centre": "Si2", "centre's_charge": 1.96, "centre's_neighbours": [{"atoms": "Si2–Si5", "group": "SiH₂(O), which leaves", "length_ang": 3.977, "bond_order": 0, "charge": 0.41}, {"atoms": "Si2–O1", "group": "OH", "length_ang": 1.633, "bond_order": 0.76, "charge": -0.95, "hydrogen_bonds_accepted": 0, "angle_from_the_leaving_atom": 119}, {"atoms": "Si2–O3", "group": "OH", "length_ang": 1.631, "bond_order": 0.76, "charge": -0.95, "hydrogen_bonds_accepted": 0, "angle_from_the_leaving_atom": 72}, {"atoms": "Si2–O4", "group": "OH", "length_ang": 1.612, "bond_order": 0.83, "charge": -0.99, "hydrogen_bonds_accepted": 1, "angle_from_the_leaving_atom": 44}, {"atoms": "Si2–F7", "group": "F", "length_ang": 1.618, "bond_order": 0.6, "charge": -0.6, "hydrogen_bonds_accepted": 0, "angle_from_the_leaving_atom": 135}], "other_changing_bonds": [{"atoms": "O4–H14", "length_ang": 1.195, "bond_order": 0.41}, {"atoms": "Si5–H14", "length_ang": 1.858, "bond_order": 0.5}, {"atoms": "O6–H18", "length_ang": 1.071, "bond_order": 0.58}, {"atoms": "F8–H18", "length_ang": 1.339, "bond_order": 0.25}]}, {"point": "the products' complex", "molecules": "SiH₃O₃F + SiH₄O + F⁻ + 3 H₂O", "free_energy_at_25_C_kJ_per_mol": {"ωB97M-V": -123.0, "PBE0-D3(BJ)": -109.0, "r²SCAN-D4": -131.1, "LC-ωPBE-D3(BJ)": -103.4, "CCSD(T)": -118.7, "ωB97M-V in C-PCM": -131.9}, "energy_without_thermal_terms_by_ωB97M-V_kJ_per_mol": -205.9, "centre": "Si2", "centre's_charge": 1.99, "centre's_neighbours": [{"atoms": "Si2–Si5", "group": "SiH₃(O), which leaves", "length_ang": 4.775, "bond_order": 0, "charge": 1.03}, {"atoms": "Si2–O1", "group": "OH", "length_ang": 1.62, "bond_order": 0.79, "charge": -0.94, "hydrogen_bonds_accepted": 0}, {"atoms": "Si2–O3", "group": "OH", "length_ang": 1.624, "bond_order": 0.78, "charge": -0.94, "hydrogen_bonds_accepted": 0}, {"atoms": "Si2–O4", "group": "OH", "length_ang": 1.623, "bond_order": 0.77, "charge": -0.94, "hydrogen_bonds_accepted": 1}, {"atoms": "Si2–F7", "group": "F", "length_ang": 1.615, "bond_order": 0.61, "charge": -0.6, "hydrogen_bonds_accepted": 0}]}], "barrier": {"at_25_C_kJ_per_mol": {"ωB97M-V": 70.7, "PBE0-D3(BJ)": 72.1, "r²SCAN-D4": 68.6, "LC-ωPBE-D3(BJ)": 95.6, "CCSD(T)": 83.0, "ωB97M-V in C-PCM": 60.8}, "range_over_the_methods_kJ_per_mol": 34.8, "that_range_as_percent_of_ωB97M-V's_barrier": 49, "by_ωB97M-V_it_runs": "from the separate reactants to saddle 2", "its_parts_by_ωB97M-V_kJ_per_mol": {"energy_in_a_vacuum": -125.2, "the_continuum": 106.3, "zero_point_energy": 20.2, "thermal_enthalpy": -11.3, "minus_T_times_entropy": 80.6}, "the_same_rise_by_the_structures'_B3LYP-D4_kJ_per_mol": 86.9}, "rates": [{"celsius": 25, "barrier_by_ωB97M-V_kJ_per_mol": 70.7, "log10_of_the_rate_per_second_with_1_mol_per_L_of_etchant": {"ωB97M-V": 0.4, "PBE0-D3(BJ)": 0.2, "r²SCAN-D4": 0.8, "LC-ωPBE-D3(BJ)": -4.0, "CCSD(T)": -1.7, "ωB97M-V in C-PCM": 2.1}, "log10_of_the_dilute_rate_constant_from_the_separate_reactants_by_ωB97M-V_L_per_mol_s": 0.4}, {"celsius": 80, "barrier_by_ωB97M-V_kJ_per_mol": 84.6, "log10_of_the_rate_per_second_with_1_mol_per_L_of_etchant": {"ωB97M-V": 0.4, "PBE0-D3(BJ)": 0.1, "r²SCAN-D4": 1.3, "LC-ωPBE-D3(BJ)": -3.3, "CCSD(T)": -1.5, "ωB97M-V in C-PCM": 1.8}}], "net_reaction": {"about": "That bond's reaction with the neutral reagent, between separate molecules in the continuum with no explicit water, each at 1 mol/L but for water, which is pure. Against eight measured equilibria, ωB97M-V's net reactions are 28 kJ/mol (109%) too favourable for the four in which HF replaces a borate's OH, and 6 (47%) off on average for the rest. Against the NBS tables (Wagman et al., J. Phys. Chem. Ref. Data 11, Suppl. 2, 1982), ωB97M-V in SMD hydrates a lone HF 14 kJ/mol (43%) too weakly, and a water 4 kJ/mol (16%) too strongly, which by itself makes the side with HF too high.", "smiles": "F + O[SiH2][Si](O)(O)O >> O[SiH3] + O[Si](O)(O)F", "free_energy_at_25_C_kJ_per_mol": {"ωB97M-V": -173.0, "PBE0-D3(BJ)": -152.3, "r²SCAN-D4": -170.6, "LC-ωPBE-D3(BJ)": -157.8, "CCSD(T)": -170.8, "ωB97M-V in C-PCM": -174.5}, "energy_without_thermal_terms_by_ωB97M-V_kJ_per_mol": -163.9}, "starts_in_the_search": 8707, "series": ["Si(OH)₃ bound to a substituted Si, in which what changes is the group that leaves", "Si(OH)₃–SiH₂OH with each etchant"], "structures_ang": {"the separate cluster": ["O -0.403 1.040 -2.103", "Si -0.522 1.294 -0.459", "Si 0.334 -0.631 0.563", "O 1.920 -0.912 0.215", "O 0.405 -0.505 2.205", "O -0.640 -1.862 0.066", "H -0.718 1.735 -2.702", "H -1.938 1.532 -0.065", "H 0.263 2.492 -0.055", "H 2.176 -1.027 -0.712", "H -0.420 -0.385 2.699", "H -0.454 -2.773 0.347"], "the reactants' complex": ["O 1.484 0.207 -0.309", "Si 0.855 -1.258 -0.725", "O -0.028 -1.909 0.495", "O 2.043 -2.401 -0.905", "Si -0.351 -0.963 -2.727", "O -1.933 -0.547 -2.466", "F -0.406 1.335 2.734", "F -1.669 -0.385 1.901", "O -0.176 2.455 0.133", "O -2.475 0.962 -0.344", "O 2.176 0.658 2.234", "H 1.833 0.324 0.621", "H -0.659 -1.340 1.002", "H 2.705 -2.266 -1.600", "H -0.370 -2.234 -3.500", "H 0.334 0.053 -3.579", "H -2.146 0.028 -1.676", "H -1.025 0.499 2.352", "H -0.243 2.282 1.092", "H 0.429 1.746 -0.174", "H -1.727 1.604 -0.280", "H -2.341 0.404 0.452", "H 1.269 0.884 2.541", "H 2.419 -0.141 2.727"], "saddle 1": ["O -2.470 1.127 -0.351", "Si -1.305 0.729 0.807", "O -1.289 -0.941 0.594", "O -2.181 1.257 2.118", "Si 0.629 1.850 0.154", "O 0.496 2.532 -1.377", "F 0.199 0.364 2.378", "F -0.967 0.707 -2.788", "O 1.264 -1.814 1.597", "O 1.995 -1.751 -1.050", "O -0.487 -1.428 -1.929", "H -2.162 1.048 -1.272", "H -0.587 -1.426 1.069", "H -1.670 1.142 2.935", "H 1.823 0.961 0.159", "H 0.929 2.997 1.053", "H 0.017 1.964 -2.019", "H -0.701 -0.337 -2.416", "H 0.997 -0.948 2.024", "H 1.557 -2.401 2.309", "H 1.813 -1.778 -0.078", "H 2.520 -0.946 -1.179", "H -0.911 -1.379 -1.028", "H 0.490 -1.529 -1.708"], "intermediate 1": ["O -0.923 1.695 0.764", "Si 0.773 1.544 0.875", "O 1.515 2.367 2.152", "O 0.645 0.080 1.841", "Si 1.957 0.381 -0.805", "O 1.281 -1.105 -1.221", "F 0.937 3.017 -0.126", "F -2.417 -2.321 0.724", "O 0.351 -2.414 0.950", "O -2.412 -0.226 -0.408", "O -1.013 -0.731 -2.662", "H -1.189 2.498 0.291", "H 1.715 3.288 1.933", "H 0.279 0.209 2.730", "H 3.382 0.160 -0.401", "H 2.011 1.103 -2.105", "H 0.952 -1.675 -0.474", "H -2.418 -1.383 0.239", "H -0.616 -2.532 0.855", "H 0.436 -1.525 1.389", "H -1.947 -0.390 -1.274", "H -1.859 0.454 0.067", "H -1.287 -1.547 -3.107", "H -0.152 -0.946 -2.225"], "saddle 2": ["O -0.471 2.290 0.029", "Si -1.628 1.249 -0.539", "O -1.152 -0.275 -0.931", "O -3.195 1.518 -0.118", "Si -1.347 -0.085 2.235", "O -0.467 -1.382 1.418", "F -1.711 1.839 -2.061", "F 2.432 -2.453 -1.173", "O 2.092 1.326 -0.825", "O 2.103 -0.956 0.665", "O 1.044 -0.515 -2.695", "H -0.352 2.203 0.990", "H -0.900 -0.875 -0.185", "H -3.388 1.272 0.801", "H -2.475 -0.866 2.888", "H -0.502 0.127 3.481", "H -0.493 -2.269 1.808", "H 1.811 0.793 -1.604", "H 2.114 -0.062 0.227", "H 1.274 1.789 -0.551", "H 2.297 -1.822 -0.350", "H 1.168 -1.089 0.979", "H 1.529 -1.275 -2.320", "H 0.216 -0.480 -2.168"], "intermediate 2": ["O 1.092 -1.535 -0.409", "Si 1.875 -1.127 0.965", "O 0.926 -1.254 2.268", "O 2.639 0.296 0.793", "Si 0.279 2.562 0.536", "O -1.290 1.565 0.473", "F 3.072 -2.184 1.185", "F -1.452 -0.405 1.956", "O -1.722 0.376 -1.791", "O 0.913 0.174 -2.591", "O -1.549 -1.912 -0.184", "H 0.131 -1.801 -0.353", "H -1.966 -2.781 -0.078", "H 2.014 1.093 0.727", "H -0.033 3.305 -0.752", "H -0.263 3.621 1.482", "H -1.492 1.162 -0.444", "H -1.356 0.773 1.133", "H -0.817 0.363 -2.190", "H -1.815 -0.519 -1.399", "H 1.390 0.994 -2.391", "H 1.101 -0.418 -1.828", "H -0.019 -0.912 2.209", "H -1.656 -1.435 0.682"], "saddle 3": ["O 1.612 -2.153 -0.149", "Si 2.092 -0.852 0.714", "O 1.408 -0.801 2.194", "O 1.958 0.534 -0.098", "Si -0.292 2.328 0.862", "O -1.606 1.076 0.732", "F 3.659 -1.132 1.003", "F -1.192 -0.834 2.137", "O -1.077 -2.341 -0.108", "O -1.621 -0.039 -1.631", "O 0.853 0.395 -2.564", "H 0.626 -2.291 -0.205", "H 1.326 0.456 -1.692", "H 1.193 1.354 0.315", "H -0.975 3.428 0.094", "H -0.577 2.745 2.280", "H -1.683 0.685 -0.200", "H -1.464 0.236 1.380", "H -1.363 -1.652 -0.746", "H -1.215 -1.909 0.767", "H -0.746 0.159 -2.069", "H -2.313 0.175 -2.274", "H 0.413 -0.827 2.244", "H 0.985 1.258 -2.985"], "the products' complex": ["O -1.591 -1.605 -0.397", "Si -0.519 -1.376 -1.590", "O 0.905 -2.082 -1.262", "O -0.383 0.180 -2.033", "Si -0.065 0.307 2.855", "O 0.619 0.931 1.484", "F -1.038 -2.182 -2.891", "F -0.908 1.905 -0.282", "O 2.343 1.016 -2.345", "O -2.989 0.509 0.429", "O 2.523 -0.419 0.101", "H -2.187 -0.857 -0.109", "H 2.611 0.582 -1.511", "H -2.287 1.165 0.167", "H -0.824 -0.937 2.574", "H 1.051 -0.003 3.779", "H 1.895 0.089 0.676", "H 0.017 1.349 0.784", "H 1.394 0.787 -2.403", "H -0.606 0.907 -1.358", "H -3.765 0.729 -0.109", "H -0.982 1.291 3.484", "H 1.555 -1.556 -0.725", "H 3.232 -0.732 0.683"]}, "run_times": ["search by a learned potential (OrbMol-v2) plus a model of solvation (24 atoms): 733 s on 32 vCPUs (AMD EPYC).", "convergence of saddles, with the descents to their ends, by B3LYP-D4 in C-PCM water, in PySCF, 3 runs (24 atoms): 587 to 932 s each on 8 vCPUs (Intel Xeon).", "relaxation of the lowest candidates by B3LYP-D4 in C-PCM water, in PySCF, 4 runs (24 atoms): 344 to 384 s each on 8 vCPUs (AMD EPYC, Intel Xeon).", "vibrations by B3LYP-D4 in C-PCM water, in PySCF, 7 runs (24 atoms): 506 to 881 s each on 16 vCPUs (AMD EPYC, Intel Xeon).", "search by a learned potential (OrbMol-v2) plus a model of solvation, 2 runs (12 atoms): 32 to 333 s each on 16 vCPUs (AMD EPYC, Intel Xeon).", "relaxation of the lowest candidates by B3LYP-D4 in C-PCM water, in PySCF, 5 runs (2 to 12 atoms): 12 to 139 s each on 4 vCPUs (AMD EPYC).", "vibrations by B3LYP-D4 in C-PCM water, in PySCF, 5 runs (2 to 12 atoms): 7 to 258 s each on 4 vCPUs (AMD EPYC).", "search by a learned potential (OrbMol-v2) plus a model of solvation, 3 runs (2 to 8 atoms): 11 to 142 s each on 4 vCPUs (AMD EPYC).", "def2-TZVPD single points in PySCF, in four functionals in SMD water, and in ωB97M-V also in C-PCM and a vacuum, 12 runs (2 to 24 atoms): 11 to 870 s each on 4 vCPUs (AMD EPYC, Intel Xeon)."]}